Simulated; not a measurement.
{"formula": "Rb3Bi2NpTe6", "space_group": "C2/m", "property": "effective masses", "method": {"name": "r²SCAN+rVV10 without spin–orbit coupling or phonons, as the bare bands' conductivity masses, averaged over each edge's carriers at 300 K", "program": "The DFT code and BoltzTraP2 26.3.1"}, "notes": ["A carrier's mass is the harmonic mean over directions.", "The distance to the next band is the least at one k-point, among the states within 0.1 eV of the edge.", "The masses are averaged over magnetic domains.", "The moments are held in their order, which a real crystal may have lost at 300 K. Another order, even of nearly the same energy, can halve or double a heavy mass.", "In reality an actinide's 5f bands are much changed by spin–orbit coupling and by correlation, which are left out, so the figures for any edge that is made of them are only a rough guide.", "The remaining notes are on the crystal's structure and ground state.", "A partly filled 5f shell has several states in r²SCAN, and a calculation can end in one that is up to 0.1 eV per atom above the lowest, with another gap and another ranking of the magnetic orders.", "The ground state's moments on neptunium are the spins alone, without the orbital moments that spin–orbit coupling brings. The real moments on neptunium, and their order, may be quite different, or they may vanish.", "The ground state's band edges weren't searched for again with spin–orbit coupling, so its gap with that may be too wide. The ground state's two gaps alone don't show whether spin–orbit coupling has inverted the bands.", "With moments on an open 5f shell, the gap in r²SCAN+rVV10 was typically one to two thirds of HSE06's in our tests, both without spin–orbit coupling, which may narrow them.", "With spin–orbit coupling a gap in r²SCAN+rVV10 is usually too narrow, unless the bands are inverted, so it needn't be nearer the real one than the gap without.", "r²SCAN+rVV10 can choose the wrong magnetic order, or give one to a crystal that really has none."], "caution": "Some of these results are doubtful; see the notes after them.", "values": {"electron_mass_mₑ": 0.65, "electron_masses_by_direction_mₑ": {"along a": 0.43, "along b": 0.44, "normal to the ab plane": 19}, "electron_density_of_states_mass_mₑ": 1.1, "effective_density_of_conduction_states_at_300_K_per_cm3": 3e+19, "distance_to_the_next_conduction_band_of_its_spin_eV": 0.19, "hole_mass_mₑ": 15, "hole_masses_by_direction_mₑ": {"at 7° from [101]": 7.0, "at 13° from [10−1]": 27, "along b": 48}, "hole_density_of_states_mass_mₑ": 7.4, "effective_density_of_valence_states_at_300_K_per_cm3": 5e+20, "distance_to_the_next_valence_band_of_its_spin_eV": 0.08}, "structure": {"cell": {"a": 7.931, "b": 13.737, "c": 8.879, "beta": 107.33}, "sites": [["Rb", "2a", 0, 0, 0], ["Rb", "4g", 0, 0.3337, 0], ["Bi", "4h", 0, 0.1667, 0.5], ["Np", "2d", 0, 0.5, 0.5], ["Te", "4i", 0.2333, 0, 0.706], ["Te", "8j", 0.2364, 0.3323, 0.7062]], "relaxed_in": "r²SCAN+rVV10", "starting_structure": "a calculated one from the Alexandria database"}, "ground_state": {"method": "r²SCAN+rVV10", "program": "dft", "energy_above_hull_meV_per_atom": 4, "magnetic_order": "antiferromagnetic", "kind_of_order_is_decided_in_this_method": false}, "notes_on_the_results": {"notes": ["Spin–orbit coupling, which is left out, takes much of r²SCAN+rVV10's gap, so the real masses may be far from these, and even several times lighter.", "The magnetic cell is twice as large as the crystal's primitive cell. That folds the bands, so the next band can be the same one, brought from another wavevector.", "The remaining notes are on the crystal's structure and ground state.", "The magnetic order is undecided, since the lowest states are too close to rank with confidence. The spins lie 7.9 Å or more apart and hardly couple, so they would be paramagnetic at all but the lowest temperatures.", "The gap depends on the order: in r²SCAN+rVV10 and on the same k-points, another state, with a net moment of 4.0 μB per formula unit, has a gap that is 0.05 eV narrower."], "on_the_method": {"known_error": "We have no test on magnets or on bands as narrow as its holes', whose masses depend strongly on the functional, and whose real carriers often hop as small polarons."}}, "run_times": {"this_property": ["r²SCAN+rVV10 single point with band energies, 5 runs (24 atoms, 64 k-points, spin-polarised): from 1.7 min (bands at 37 k-points) to 18 min (bands at 320 k-points) on 16 vCPUs, summing to 48 min.", "BoltzTraP2, band interpolation and Boltzmann transport (24 atoms, 20 bands, 494 irreducible k-points): 8 s on 4 vCPUs (AMD EPYC).", "Together these used 13 vCPU-hours."]}}